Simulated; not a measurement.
{"formula": "ZrMo2O8", "space_group": "Pmn2_1", "property": "surface energy and band edges", "of": {"face": "(0 0 1)", "terminations": ["O, with Mo at 1.74 Å beneath it as cut", "2 O, with Mo at 1.09 Å beneath it as cut"]}, "method": {"name": "r²SCAN on a slab", "program": "dft"}, "notes": ["The cut isn't flat, but goes round some atoms.", "The cut breaks 4.6 Zr–O (2.05 to 2.11 Å) bonds per nm², for the two new faces together.", "The slab's two sides differ, so its energy and stress are their means, and any pair of numbers is in the order of the terminations.", "The slab is bare and stoichiometric. A learned potential (PET-OMat) chose its cut.", "The remaining notes are on the crystal's structure and ground state.", "A real form can lie above another if it is made at high pressure or temperature. DFT can also misrank two forms, as r²SCAN puts rutile above anatase, and hcp Co above bcc.", "In a wide-gap oxide of Ti, V, Nb, Ta, Mo or W, the gap in r²SCAN is typically 0 to 15% below the measured edge of absorption, by our tests."], "caution": "Some of these results are doubtful; see the notes after them.", "structure": {"cell": {"a": 5.908, "b": 7.34, "c": 9.195}, "sites": [["Zr", "2a", 0, 0.2389, 0], ["Mo", "2a", 0, 0.0781, 0.4012], ["Mo", "2a", 0, 0.5459, 0.6759], ["O", "2a", 0, 0.127, 0.2119], ["O", "2a", 0, 0.2757, 0.4992], ["O", "2a", 0, 0.3495, 0.7952], ["O", "2a", 0, 0.724, 0.7926], ["O", "4b", 0.2433, 0.9454, 0.447], ["O", "4b", 0.2455, 0.4197, 0.0725]], "relaxed_in": "r²SCAN", "starting_structure": "a calculated one from the Materials Project", "slab": {"atoms": 66, "thickness_A": 27.6, "surface_cell": {"a": 5.91, "b": 7.34, "gamma": 90.0}}}, "values": {"mean_surface_energy_J_per_m2": null, "ionisation_energy_eV": null, "electron_affinity_eV": null}, "ground_state": {"method": "r²SCAN", "program": "dft", "energy_above_hull_meV_per_atom": 8, "magnetic_order": "none"}, "notes_on_the_results": {"notes": ["As cut, the slab has an electric field inside, from a polar cut or from charge that passes between its sides, and it wasn't relaxed. Another termination of this face needn't have one. Such a field tilts a slab's levels, and makes its energy depend on its thickness. So its figures are unreliable, and none is given as a value.", "The remaining notes are on the crystal's structure and ground state.", "The crystal lies 8 meV per atom above another structure of this formula, a measured one (COD 1540280) in space group C2/c."], "on_the_method": {"known_error": "None applies, since it gives no value."}}, "run_times": {"this_property": ["The learned potential PET-OMat, first guess at the structure, which DFT may not use (22 atoms): 11 s on 4 vCPUs (Intel Xeon).", "The learned potential PET-OMat, screening and relaxations of candidate slabs, 5 runs (at most 128 atoms): from 2.6 min (1 face) to 8.1 min (13 faces) on 16 vCPUs, summing to 20 min.", "r²SCAN single point, 14 runs: from 34 s (66 atoms, 4 k-points, cell with vacuum) to 8.8 min (66 atoms, 80 k-points, cell with vacuum) on 16 vCPUs (AMD EPYC), summing to 38 min.", "r²SCAN single point, 6 runs: from 22 s (22 atoms, 36 k-points) to 97 s (44 atoms, 6 k-points, cell with vacuum) on 4 vCPUs (AMD EPYC), summing to 3.9 min.", "r²SCAN relaxation in a fixed cell, 6 runs (cell with vacuum): from 4.8 min (66 atoms, 4 k-points, 8 steps) to 29 min (132 atoms, 4 k-points, 10 steps) on 16 vCPUs (AMD EPYC), summing to 86 min.", "r²SCAN single point with band energies, 3 runs (cell with vacuum): from 4.3 min (66 atoms, 12 k-points, bands at 18 k-points) to 21 min (132 atoms, 6 k-points, bands at 12 k-points) on 16 vCPUs (AMD EPYC), summing to 36 min.", "r²SCAN single point with band energies, 2 runs (22 atoms, bands at 1 k-point): 22 s (18 k-points) and 23 s (24 k-points) on 4 vCPUs (AMD EPYC).", "HSE06 single point with band energies (22 atoms, 18 k-points, bands at 4 k-points): 70 s on 16 vCPUs (AMD EPYC).", "HSE06 single point (44 atoms, 6 k-points, cell with vacuum): 13 min on 16 vCPUs (AMD EPYC).", "HSE06 single point, 2 runs (cell with vacuum): 23 min (66 atoms, 4 k-points) and 49 min (88 atoms, 2 k-points) on 32 vCPUs (AMD EPYC).", "Together these used 90 vCPU-hours.", "These runs were for 5 cuts of its faces together."]}}